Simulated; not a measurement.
{"formula": "LaYCo2Ga2", "space_group": "P-3m1", "property": "magnetocrystalline anisotropy and orbital moments", "method": {"name": "r²SCAN with spin–orbit coupling, in the projected form, by second variation, summed by tetrahedra", "program": "dft", "known_error": "On 20 ferromagnetic metals in our tests, given their measured structures and orders, it had the measured easy direction for 16 and the anisotropy constant within a factor of two for 10, but another order can reverse its sign. r²SCAN has no unique form for spins that can tilt. On 60 random magnets with small cells, in the DFT code but with smearing, older PAW data and coarser k-meshes, the spin–orbit part in its multicollinear form, which we trust less, differed from the projected form's by a median of 21%, and had the other sign for 6. In the projected form, second variation came within 10% of self-consistent runs for 56 of the 58 of those that had both."}, "notes": ["The anisotropy is for 0 K, and includes the dipolar energy. We haven't tested the orbital moments against measurements.", "The remaining notes are on the crystal's structure and ground state.", "r²SCAN puts the magnetic metals Cr, Fe and Co too low in energy beside many of their compounds, so one that has been made can seem unstable, most of all where that element is among its competing phases."], "caution": "The crystal's structure or ground state is in some doubt; see the notes after the results.", "values": {"anisotropy_constant_MJ_per_m3": 0.18, "anisotropy_energy_meV_per_magnetic_atom": 0.068, "easy_axis": "[0.50 1 −0.38]", "hard_axis": "[0.50 1 0.62]", "direction_is_clear_of_the_k_point_error": true, "orbital_moments_μB": {"spins along [0.50 1 −0.38]": {"Co": 0.098}, "spins along a": {"Co": 0.089}}}, "structure": {"cell": {"a": 4.297, "c": 7.625}, "sites": [["La", "1a", 0, 0, 0], ["Y", "1b", 0, 0, 0.5], ["Co", "2d", "1/3", "2/3", 0.2725], ["Ga", "2d", "1/3", "2/3", 0.7257]], "relaxed_in": "r²SCAN", "starting_structure": "a calculated one from the Alexandria database"}, "ground_state": {"method": "r²SCAN", "program": "dft", "energy_above_hull_meV_per_atom": 165, "magnetic_order": "antiferromagnetic"}, "notes_on_the_results": {"notes": ["In the calculated order, spins are opposed in 2/3 of the Co–Co pairs at 4.27 Å and in 2/3 at 4.30 Å. The real crystal's pattern can be another.", "Spin–orbit coupling is added to the collinear state by second variation. In r²SCAN the spin moments within atomic spheres are Co ±1.56 μB.", "The easiest direction is [0.50 1 −0.38]. Spins along a cost 0.068 meV per magnetic atom more, and along [0.50 1 0.62], the hardest, 0.158. The barrier between the first two is K = 0.178 MJ/m³, to within about 0.033 from the k-points and how they are summed. The order has less symmetry than the crystal, and this is for the domain whose spins are reversed by the shortest step along [110] and kept by that along a.", "In meV per magnetic atom, the energy along a less that along [0.50 1 −0.38] is made of +0.099 from spin–orbit coupling in second variation with smearing, −0.025 from removing the smearing and −0.006 from the dipolar fields between the atoms (without a sample's shape). Half the change in each element's spin–orbit energy is La −0.019, Y −0.018, Co +0.088, Ga +0.053. That splits what two elements cause together equally between them, and would add up to the first part if second order were exact.", "Orbital moments are means over a site's atoms, projected on orthogonalised (Löwdin) atomic orbitals, in second variation, and positive where parallel to the atom's spin.", "The dipolar part is summed over the spin density of the run without spin–orbit coupling. It leaves out each atom's field on itself, taking an atom to be all the points that lie nearest to it. With touching spheres as the atoms, it would be −0.008 meV per magnetic atom, in place of −0.006.", "In its projected form, r²SCAN sees the spin density only along the direction that is being tested, so a tilt of the spins away from that direction has no exchange field.", "The finest k-mesh has 1,800 points. The directions' energies are summed on it by tetrahedra, which have no smearing but converge more slowly with the k-mesh. The density, the spin and orbital moments and the elements' shares have a Gaussian smearing of 0.1 eV. The PAW data and the cutoff, of 561 eV, are the defaults of the DFT code.", "The remaining notes are on the crystal's structure and ground state.", "Only some starts reach its moments, and DFT often gives such a metal moments that the real one lacks, so this one's may not be real.", "In its magnetic order, a distortion strains the crystal by up to 2.0% and shifts atoms by up to 0.04 Å, which is averaged out in the structure that is given."]}, "run_times": {"this_property": ["r²SCAN single point (12 atoms, 225 k-points, spin-polarised): 25 s on 8 vCPUs (Intel Xeon).", "NumPy and SciPy, dipolar sum over the spin density: 3 s on 8 vCPUs (Intel Xeon).", "r²SCAN single point with force-theorem magnetic anisotropy, continued from the converged state (12 atoms, 225 k-points, 1,800-point k-mesh for the non-self-consistent bands, spin-polarised): 4.6 min on 8 vCPUs (Intel Xeon).", "Together these used 41 vCPU-minutes."]}}